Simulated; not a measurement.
{"formula": "GaAl3P4", "space_group": "P-43m", "property": "a dopant's or impurity's charge states, levels and formation energy", "of": {"defect": "V on Ga's site"}, "series": ["Guests on Ga's site in GaAl3P4 (P-43m)", "V on Ga's site in different crystals"], "results": {"r²SCAN": {"method": {"name": "r²SCAN supercell at one k-point, searched from several starting structures in PBEsol, corrected for its size, and set against HSE06's band edges, with the energies of the states that are stable or nearly so from a larger supercell of 96 atoms", "program": "VASP 6.6.1 for the supercells and the alignment of the band edges, and our DFT code for the host's permittivities, gap in HSE06 and competing phases, with our own scripts for the search, the relaxations and the size correction", "known_error": "As it's run here, against 45 measured levels of 3d metals on a site (19 in Si or Ge), this method was 0.21 eV off on average, or 17% of the gap (101% at worst), and mostly too high, where guessing mid-gap is 24% off. Any that it didn't find in the gap (8) count as at its edge. That missed our pass mark, since it often mistook the change from one guest to another. As it's run here, 30 levels of 3d metals were 0.19 eV from measured ones on average, or 22% of their mean depth, and mostly too high. Any that it didn't find in the gap (1) count as at its edge. The tests of the method as it's run here weren't blind: the calculation, and our rules for which values count, were refined after results on those cases had been seen, though nothing was fitted to them. With earlier builds and no larger supercell, a blind test passed our mark on 28 levels of Ti to Cu, nearly all in tetrahedral semiconductors, whose depths were 0.18 eV from measured ones on average (21% of the mean depth), though both in gaps of over 3.5 eV were 0.8 eV too high. Formation energies were checked only for 8 interstitial 3d metals in Si, and were 0.43 eV (16%) from measured ones on average, and mostly too low.", "formation_energies": "They are VASP's, all lowered by 0.04 eV, which is our DFT code's difference from it on single points at a charge of 0, each with its own elements. That is because VASP's PAW files here are lighter."}, "values": {"host_band_gap_in_HSE06_eV": 2.31, "stable_charges": [1, 0, -1], "transition_levels": [{"charges": "+1/0", "above_valence_band_eV": 0.32, "below_conduction_band_eV": 1.99}, {"charges": "0/-1", "above_valence_band_eV": 2.03, "below_conduction_band_eV": 0.28}], "formation_energy_with_fermi_level_at_valence_band_top_eV": {"+2": 1.34, "+1": 1.23, "0": 1.55, "-1": 3.58, "-2": 6.51}, "formation_energy_with_fermi_level_in_mid_gap_eV": 1.55, "growth_for_these_energies": {"favours_the_defect": "most", "chemical_potentials_from_elements_at_0_K_eV": {"V": -1.02, "Ga": -0.22}, "in_equilibrium_with": ["solid GaP from the Materials Project", "solid VP from the Materials Project"]}, "unpaired_electrons": {"+1": 1, "0": 2, "-1": 3}, "capture_of_a_carrier": {"charge_before": 1, "captures": "electron", "zero_phonon_line_eV": 1.98, "relaxation_energy_eV": 0.18, "mean_phonon_energy_meV": 46, "huang_rhys_factor": 3.8, "classical_barrier_to_nonradiative_capture_eV": 4.61, "emission_peak_if_radiative_eV": 1.81, "emission_width_at_300_K_eV": 0.25}}, "bader_charges": {"method": "Bader's partition of r²SCAN's density in our DFT code, on VASP's structures and spins, in units of e. They are usually much smaller than formal charges.", "by_the_cell's_charge": {"+1": {"guest": 1.39, "atom_that_it_replaces": 0.93, "nearest_neighbours": [{"element": "P", "count": 4, "mean_charge": -1.85, "in_the_perfect_crystal": -1.89}]}, "0": {"guest": 1.33, "atom_that_it_replaces": 0.93, "nearest_neighbours": [{"element": "P", "count": 4, "mean_charge": -1.98, "in_the_perfect_crystal": -1.89}]}, "−1": {"guest": 1.19, "atom_that_it_replaces": 0.93, "nearest_neighbours": [{"element": "P", "count": 4, "mean_charge": -2.09, "in_the_perfect_crystal": -1.89}]}}}, "second_code": {"method": "Our DFT code repeated the stable states in r²SCAN as single points on VASP's structures and spins, with its own PAW files and its own energies of the elements. It then searched each for a lower electronic state, with the spin free and the atoms held. The structures, the band edges, any change in a larger supercell and any hydrogen-like estimate are taken from the first calculation, so those aren't checked.", "levels_above_valence_band": {"(+1/0)": {"VASP_eV": 0.32, "dft_eV": 0.33, "difference_as_percent_of_the_gap": 0.2}, "(0/−1)": {"VASP_eV": 2.03, "dft_eV": 2.03, "difference_as_percent_of_the_gap": 0.0}}, "formation_energy_from_the_elements_in_mid_gap": {"VASP_eV": 0.8, "dft_eV": 0.76, "difference_as_percent": -4.5}, "search_by_charge": {"+1": "It found no state more than 0.05 eV lower.", "0": "It found no state more than 0.05 eV lower.", "−1": "It found no state more than 0.05 eV lower."}}}, "HSE06": {"method": {"name": "HSE06 supercell at one k-point, with the atoms relaxed from where r²SCAN left them after a search in PBEsol, and corrected for its size, with r²SCAN's changes of energy in a larger supercell of 96 atoms", "program": "Our DFT code, after the semilocal runs in VASP 6.6.1, with our own scripts for the search, the relaxations and the size correction", "known_error": "As it's run here, against 45 measured levels of 3d metals on a site (19 in Si or Ge), this method was 0.18 eV off on average, or 16% of the gap (101% at worst), where guessing mid-gap is 24% off. Any that it didn't find in the gap (7) count as at its edge. That missed our pass mark, since it often mistook the change from one guest to another. As it's run here, 30 levels of 3d metals were 0.18 eV from measured ones on average, or 21% of their mean depth. Any that it didn't find in the gap (5) count as at its edge. The tests of the method as it's run here weren't blind: the calculation, and our rules for which values count, were refined after results on those cases had been seen, though nothing was fitted to them."}, "values": {"host_band_gap_eV": 2.31, "stable_charges": [0, -1], "transition_levels": [{"charges": "0/-1", "above_valence_band_eV": 1.88, "below_conduction_band_eV": 0.43}], "capture_of_a_carrier": {"charge_before": -1, "captures": "hole", "zero_phonon_line_eV": 1.88, "relaxation_energy_eV": 0.19, "mean_phonon_energy_meV": 43, "huang_rhys_factor": 4.6, "classical_barrier_to_nonradiative_capture_eV": 3.65, "emission_peak_if_radiative_eV": 1.68, "emission_width_at_300_K_eV": 0.26}}}, "DD-RSH-CAM": {"method": {"name": "DD-RSH-CAM supercell at one k-point, with the atoms relaxed from where r²SCAN left them after a search in PBEsol, and corrected for its size, with r²SCAN's changes of energy in a larger supercell of 96 atoms", "program": "Our DFT code, after the semilocal runs in VASP 6.6.1, with our own scripts for the search, the relaxations and the size correction", "known_error": "As it's run here, against 42 measured levels of 3d metals on a site (19 in Si or Ge), this method was 0.23 eV off on average, or 19% of the gap (89% at worst), where guessing mid-gap is 24% off. Any that it didn't find in the gap (7) count as at its edge. That missed our pass mark, since it often mistook the change from one guest to another. It gave no value for 3 more. As it's run here, 27 levels of 3d metals were 0.44 eV from measured ones on average, or 51% of their mean depth. We count that as a miss. Any that it didn't find in the gap (7) count as at its edge. It gave no value for 3 more, which may be the harder ones. The tests of the method as it's run here weren't blind: the calculation, and our rules for which values count, were refined after results on those cases had been seen, though nothing was fitted to them."}, "values": {"host_band_gap_eV": 2.46, "stable_charges": [0, -1], "transition_levels": [{"charges": "0/-1", "above_valence_band_eV": 1.84, "below_conduction_band_eV": 0.62}], "capture_of_a_carrier": {"charge_before": -1, "captures": "hole", "zero_phonon_line_eV": 1.84, "relaxation_energy_eV": 0.23, "mean_phonon_energy_meV": 42, "huang_rhys_factor": 5.6, "classical_barrier_to_nonradiative_capture_eV": 2.76, "emission_peak_if_radiative_eV": 1.61, "emission_width_at_300_K_eV": 0.28}}}}, "agreement": "The functionals r²SCAN, HSE06 and DD-RSH-CAM agree that this defect can turn negative (an acceptor level), but not on whether it can also turn positive (a donor level): in r²SCAN it is stable at a charge of +1, 0 and −1; in HSE06 and DD-RSH-CAM at 0 and −1. A level counts here however deep it is, and needn't dope the crystal. The one level that can be compared is (0/−1): r²SCAN, HSE06 and DD-RSH-CAM put it 88%, 81% and 75% of the way up their gaps, and differ by 13% of the gap. These results aren't independent: the hybrids start from r²SCAN's structures and spins, or from each other's, and try no other charge, and r²SCAN takes HSE06's band edges.", "formation_energy_from_the_elements_in_mid_gap": {"about": "The guest comes from its element at 0 K, and any atom that it replaces returns to its own, so no compound limits their chemical potentials. The Fermi level is in the middle of HSE06's gap, and each method has its own lowest charge there. The elements have r²SCAN's structures and magnetic orders in each method, but for weak moments and moves worth under 0.05 eV, and any change that r²SCAN found in a larger supercell is added in each. Unless it's noted otherwise, the r²SCAN and rev-vdW-DF2 values are VASP's, shifted by our DFT code's difference from it on single points in r²SCAN. The HSE06 value comes from the same code and supercells as its levels, with no dispersion forces. The rev-vdW-DF2 value comes from single points in VASP on r²SCAN's structures and spins, at each charge within 0.5 eV of the lowest in r²SCAN. HSE06's and rev-vdW-DF2's formation energies haven't been checked against measurements. HSE06's value rests on elemental V, and a hybrid is poorly suited to a metal with partly filled d bands.", "r²SCAN": {"program": "VASP, shifted towards our DFT code", "charge": 0, "energy_eV": 0.76}, "HSE06": {"program": "our DFT code", "charge": 0, "energy_eV": 0.21, "by_charge_with_fermi_level_at_valence_band_top_eV": {"0": 0.21, "−1": 2.09}}, "rev-vdW-DF2": {"program": "VASP, shifted towards our DFT code", "charge": 0, "energy_eV": 1.27}, "agreement": {"on_the_sign": "they agree", "spread_eV": 1.06, "spread_as_percent_of_the_mean_size": 142}}, "explaining_quantities": {"about": "These are for the first supercell, and the charges that came out stable, except those whose energy is only an estimate. Each functional relaxes from the last one's structure, and stops once it's predicted to gain under 8 meV more (16 in r²SCAN, after its first step), so distances may be a few hundredths of an Å off its own minimum, or still the last one's. One k-point can split bonds that should be equal, by as much as 6% for a soft centre in a narrow gap, and so a splitting of that size doesn't show a real distortion. A guest's move off its site may be false too. Orbitals are Kohn–Sham ones at the supercell's one k-point, which misses the band edges, and count from that functional's own valence-band top with no correction for the cell's charge, so they aren't transition levels. The nearest atoms needn't all be bonded.", "host_band_edges_on_r²SCAN's_structure_with_the_mean_potentials_aligned": {"r²SCAN": {"valence_band_top_eV": 0.0, "conduction_band_bottom_eV": 1.94}, "HSE06": {"valence_band_top_eV": -0.29, "conduction_band_bottom_eV": 2.02}}, "host_static_permittivity_in_r²SCAN_principal_values": [10.0, 10.0, 10.0], "r²SCAN": {"moments_and_shares": "within VASP's atomic spheres", "nearest_atoms_of_the_replaced_atom_Å": {"P": [2.37, 2.37, 2.37, 2.37]}, "by_charge": {"+1": {"nearest_atoms_Å": {"P": [2.35, 2.35, 2.35, 2.35]}, "guest_off_its_site_Å": 0.01, "largest_move_of_a_host_atom_Å": 0.05, "the_cell's_moment_μB": 1, "moment_on_the_guest_μB": 1.16, "highest_filled_orbital": {"eV": -0.21, "percent_on_the_guest": 71}, "lowest_empty_orbital": {"eV": 0.3, "percent_on_the_guest": 83}}, "0": {"nearest_atoms_Å": {"P": [2.39, 2.39, 2.4, 2.4]}, "guest_off_its_site_Å": 0.01, "largest_move_of_a_host_atom_Å": 0.03, "the_cell's_moment_μB": 2, "moment_on_the_guest_μB": 1.88, "highest_filled_orbital": {"eV": 0.11, "percent_on_the_guest": 80}, "lowest_empty_orbital": {"eV": 1.69, "percent_on_the_guest": 78}}, "-1": {"nearest_atoms_Å": {"P": [2.42, 2.42, 2.43, 2.44]}, "guest_off_its_site_Å": 0.1, "largest_move_of_a_host_atom_Å": 0.13, "the_cell's_moment_μB": 3, "moment_on_the_guest_μB": 2.34, "highest_filled_orbital": {"eV": 1.57, "percent_on_the_guest": 79}, "lowest_empty_orbital": {"eV": 2.25, "percent_on_the_guest": 67}}}}, "HSE06": {"moments_and_shares": "Hirshfeld's and Voronoi's, in our DFT code", "nearest_atoms_of_the_replaced_atom_Å": {"P": [2.37, 2.37, 2.37, 2.37]}, "by_charge": {"0": {"no_atom_moved_in_this_functional": true, "nearest_atoms_Å": {"P": [2.39, 2.39, 2.4, 2.4]}, "guest_off_its_site_Å": 0.01, "largest_move_of_a_host_atom_Å": 0.03, "the_cell's_moment_μB": 2, "moment_on_the_guest_μB": 1.95, "highest_filled_orbital": {"eV": -0.45, "percent_on_the_guest": 18}, "lowest_empty_orbital": {"eV": 2.28, "percent_on_the_guest": 47}}, "-1": {"nearest_atoms_Å": {"P": [2.43, 2.44, 2.45, 2.45]}, "guest_off_its_site_Å": 0.1, "largest_move_of_a_host_atom_Å": 0.14, "the_cell's_moment_μB": 3, "moment_on_the_guest_μB": 2.54, "highest_filled_orbital": {"eV": 1.22, "percent_on_the_guest": 51}, "lowest_empty_orbital": {"eV": 2.76, "percent_on_the_guest": 12}}}}, "DD-RSH-CAM": {"moments_and_shares": "Hirshfeld's and Voronoi's, in our DFT code", "nearest_atoms_of_the_replaced_atom_Å": {"P": [2.38, 2.38, 2.38, 2.38]}, "by_charge": {"0": {"nearest_atoms_Å": {"P": [2.4, 2.4, 2.41, 2.41]}, "guest_off_its_site_Å": 0.01, "largest_move_of_a_host_atom_Å": 0.03, "the_cell's_moment_μB": 2, "moment_on_the_guest_μB": 1.99, "highest_filled_orbital": {"eV": -0.54, "percent_on_the_guest": 2}, "lowest_empty_orbital": {"eV": 2.58, "percent_on_the_guest": 41}}, "-1": {"nearest_atoms_Å": {"P": [2.46, 2.46, 2.48, 2.48]}, "guest_off_its_site_Å": 0.12, "largest_move_of_a_host_atom_Å": 0.17, "the_cell's_moment_μB": 3, "moment_on_the_guest_μB": 2.65, "highest_filled_orbital": {"eV": 0.78, "percent_on_the_guest": 42}, "lowest_empty_orbital": {"eV": 2.96, "percent_on_the_guest": 5}}}}}, "structure": {"host": {"relaxed_in": "r²SCAN", "relaxed_by": "our DFT code", "cell": {"a": 5.473}, "sites": [["Ga", "1a", 0, 0, 0], ["Al", "3c", 0, 0.5, 0.5], ["P", "4e", 0.2502, 0.2502, 0.2502]], "starting_structure": "an ordered model of a disordered alloy, made by putting other elements into a structure from the Materials Project or the Crystallography Open Database and relaxing it with the learned potential PET-OMat"}, "defect_in_r²SCAN": {"supercell_vectors_Å": [[-5.473, -5.473, 5.473], [-5.473, 5.473, 5.473], [-5.473, 0.0, -10.945]], "the_16_nearest_atoms_from_the_guest_by_charge_Å": {"+1": [["P", 1.35, 1.37, 1.34], ["P", -1.35, 1.37, -1.35], ["P", 1.34, -1.39, -1.34], ["P", -1.34, -1.39, 1.34], ["Al", -2.74, 0.02, 2.74], ["Al", 2.75, -0.03, 2.73], ["Al", 2.74, 0.02, -2.75], ["Al", -2.74, -0.03, -2.75], ["Al", -0.02, 2.75, 2.75], ["Al", 0.03, -2.76, 2.74], ["Al", 0.02, 2.75, -2.76], ["Al", -2.76, 2.75, 0.02], ["Al", -0.03, -2.76, -2.76], ["Al", -2.75, -2.76, -0.03], ["Al", 2.75, -2.76, 0.02], ["Al", 2.77, 2.75, -0.03]], "0": [["P", 1.39, 1.38, 1.38], ["P", -1.38, 1.38, -1.39], ["P", 1.38, -1.39, -1.38], ["P", -1.38, -1.39, 1.38], ["Al", 0.0, 2.74, 2.74], ["Al", -2.74, 0.0, 2.74], ["Al", 0.0, 2.74, -2.75], ["Al", -2.75, 2.74, 0.0], ["Al", 0.01, -2.75, 2.74], ["Al", 2.75, 2.74, -0.01], ["Al", 2.74, 0.0, -2.75], ["Al", 0.0, -2.75, -2.74], ["Al", 2.75, -0.01, 2.74], ["Al", -2.74, -2.75, -0.01], ["Al", -2.75, -0.01, -2.75], ["Al", 2.74, -2.75, 0.0]], "-1": [["P", -1.45, -1.31, 1.43], ["P", 1.45, -1.29, -1.45], ["P", 1.39, 1.48, 1.34], ["P", -1.36, 1.48, -1.38], ["Al", 0.0, -2.64, 2.73], ["Al", 0.02, -2.63, -2.76], ["Al", -2.75, -2.64, 0.0], ["Al", 2.76, -2.63, -0.04], ["Al", 2.74, 0.13, 2.7], ["Al", -2.72, 0.13, -2.74], ["Al", -2.76, 0.09, 2.74], ["Al", 0.03, 2.82, 2.7], ["Al", -2.72, 2.83, -0.03], ["Al", 2.78, 0.09, -2.78], ["Al", -0.01, 2.83, -2.74], ["Al", 2.75, 2.83, -0.01]]}}}, "notes": {"on all the methods": ["Charges from +2 to −2 were calculated, in a supercell of 48 atoms whose images lie 9.5 Å apart. There, at one mean-value k-point, away from Γ, VASP relaxed 39 defect structures with PBEsol, and then, with r²SCAN, the best at each charge that the defect held. A relaxation stops, often at its first step in the second functional, once it is predicted to gain under 4 meV more in the first or 8 meV in the second (16 after its first step), and that gain is counted. One that runs out of steps may have up to 50 meV left. The size correction (after Kumagai and Oba) uses a static permittivity of 10.0. Of the structures in PBEsol, 16 began from random distortions, at charges of +2, +1, 0 and −1. Where PBEsol left other forms near the best there, the lowest few were relaxed in r²SCAN too. That stage found no clearly lower state that is counted.", "Only the nearest neighbours are listed, so longer bonds may be left out.", "Every value leaves out spin–orbit coupling, which in r²SCAN narrows the host's gap by 0.02 eV (1%).", "The host was relaxed with its symmetry kept. On a coarser k-mesh that both codes took, VASP's gap with the supercell's PAW files differs from our DFT code's in HSE06 by +0.003 eV (+0.1%), and in DD-RSH-CAM by +0.009 eV (+0.4%).", "DD-RSH-CAM's share of exact exchange comes from the electronic permittivity in r²SCAN, and wasn't made self-consistent. Fitted to the screening in the random-phase approximation on r²SCAN's bands, its inverse range is 1.24 Å⁻¹.", "The search can still miss a lower structure. In 91 settled defects of a random sample, twelve further random starting structures at each charge that they held lowered the least energy at some Fermi level by over 0.1 eV in 11, in r²SCAN's first supercell. The median of those falls was 0.4 eV (17% of the gap), and the largest 1.9 eV. Counting unstable charges too, 27 of 424 states fell by over 0.1 eV. This record's values include no such further random structures.", "To scale any error here, 0.1 eV is 4.3% of this crystal's gap in HSE06. The tests and other runs of ours that the methods' notes cite mostly used earlier builds of the programs."], "on r²SCAN": ["Aligned by the mean electrostatic potential, HSE06's valence-band top lies 0.29 eV below r²SCAN's, and its conduction-band bottom 0.08 eV above r²SCAN's, whose gap is 1.94 eV with the supercell's settings. Unless it is said below, a deep level stays put while those edges move, so its depth changes by that edge's shift.", "With r²SCAN, VASP also relaxed the states that are stable or nearly so in a larger supercell, of 96 atoms whose images lie 13.4 Å apart, and corrected them likewise. That changed their energies by −0.12 eV at +2, −0.06 eV at +1, −0.02 eV at 0 and −0.04 eV at −1. The results include those changes, while the structures and the relaxation that follows a capture are the first cell's. Any other charge takes the change of the nearest one that was repeated. Counting from the valence-band top, the first cell alone gave (+1/0) at 0.28 eV; (0/−1) at 2.04 eV.", "At a charge of +1, with one unpaired electron and 83% of the atoms' spin on one V, it has 4 P at 2.35 Å, where Ga had 4 P at 2.37 Å. At a charge of 0, with two unpaired electrons and 89% of the atoms' spin on one V, it has 4 P at 2.40 Å, where Ga had 4 P at 2.37 Å. At a charge of −1, with three unpaired electrons and 90% of the atoms' spin on one V, it has 4 P at 2.43 Å, where Ga had 4 P at 2.37 Å.", "These energies put the crystal 3 meV per atom above its competing phases of other formulas, which is within the functional's error, so it is taken as level with them, which narrows the chemical potentials' range or fixes them.", "At a charge of +1 the defect can capture an electron from the conduction-band bottom, which frees 1.98 eV. The atoms then move, by 0.8 amu^½ Å in mass-weighted distance, and give 0.18 eV to phonons, so the emission peaks at 1.81 eV. Of that relaxation, 0.05 eV is the correction for the cell's size, mostly for the ions' polarisation beyond it. The motion and its forces are only those within the cell. By the forces that set off that motion, the phonons' mean energy is 46 meV, and so the Huang–Rhys factor is 3.8. That makes the band 0.21 eV wide at half its height in the cold, and 0.25 eV at 300 K. The two states' parabolas cross 4.6 eV up, which is the classical barrier to capture without light. Any error in HSE06's gap passes into these energies. Stiff modes rule the phonons' mean energy, so the Huang–Rhys factor is a lower bound. This isn't the light of a transition within V's own d or f shells, which wasn't calculated. In our tests of an earlier version of this method in GaN, emission peaks were 0.15 to 0.9 eV too low, or 4 to 26% of its gap.", "Where V has a partly filled d or f shell, its levels are less sure, since r²SCAN misplaces such a shell.", "The chemical potentials rest on energies at 0 K in r²SCAN, by our DFT code, of the elements, the host and any competing phases, each relaxed within its symmetry and searched for lower magnetic states in small cells. Those phases were picked from lists of known and predicted crystals by earlier calculations and learned potentials' estimates, so one may have been missed. Unmeasured cells that seem to be only the host with a little of the guest weren't counted.", "The formation energy depends only on the difference between the two chemical potentials, and other pairs may give the same."], "on HSE06": ["Our DFT code then relaxed the perfect cell and five of the defect's structures in HSE06, on the same lattice. The perfect cell's atoms hardly moved. The valence-band top and the gap of 2.31 eV are HSE06's by our DFT code for the crystal's own cell, whose atoms were relaxed likewise, but on a k-mesh and with its symmetry kept. That hardly changed the gap.", "At each structure's end our DFT code searched for a lower electronic state, with the net spin free. The atoms were held in that search, so it can miss a state that is lower only once they have moved. For the states that count it found none more than 0.03 eV lower.", "With r²SCAN, VASP also relaxed the states that are stable or nearly so in a larger supercell, of 96 atoms whose images lie 13.4 Å apart, and corrected them likewise. That changed their energies by −0.12 eV at +2, −0.06 eV at +1, −0.02 eV at 0 and −0.04 eV at −1. HSE06 wasn't run in that cell, and its energies at those charges are given the same changes. Any other charge takes the change of the nearest one that was repeated.", "As the Fermi level rises through the gap, the defect's charge goes from 0 to −1. (0/−1) lies 1.88 eV above the valence-band top and 0.43 eV below the conduction-band bottom. No positive state was found to be stable in the gap (though the crossing (+1/0) lies only 0.02 eV inside the valence band).", "Counting from the valence-band top, the study from r²SCAN's energies, in the same gap, has (+1/0) at 0.32 eV; (0/−1) at 2.03 eV.", "At a charge of 0, with two unpaired electrons and 96% of the atoms' spin on one V, it has 4 P at 2.40 Å, where Ga had 4 P at 2.37 Å. At a charge of −1, with three unpaired electrons and 85% of the atoms' spin on one V, it has 4 P at 2.44 Å, where Ga had 4 P at 2.37 Å.", "The defect's own relaxation in HSE06 gained 0.02 eV at +2, 0.00 eV at +1, 0.00 eV at 0, 0.01 eV at −1 and 0.01 eV at −2.", "At a charge of −1 the defect can capture a hole from the valence-band top, which frees 1.88 eV. The atoms then move, by 1.4 amu^½ Å in mass-weighted distance, and give 0.19 eV to phonons, so the emission peaks at 1.68 eV. Of that relaxation, 0.05 eV is the correction for the cell's size, mostly for the ions' polarisation beyond it. The motion and its forces are only those within the cell. By the forces that set off that motion, the phonons' mean energy is 43 meV, and so the Huang–Rhys factor is 4.6. That makes the band 0.21 eV wide at half its height in the cold, and 0.26 eV at 300 K. The two states' parabolas cross 3.7 eV up, which is the classical barrier to capture without light. Any error in HSE06's gap passes into these energies. Stiff modes rule the phonons' mean energy, so the Huang–Rhys factor is a lower bound. This isn't the light of a transition within V's own d or f shells, which wasn't calculated. This hybrid's light, as it's calculated here, wasn't checked against measurement.", "Where V has a partly filled d or f shell, its levels are less sure, since its starting structures and spins come from semilocal functionals, and a hybrid too can misplace such a shell."], "on DD-RSH-CAM": ["Our DFT code then relaxed the perfect cell and five of the defect's structures in DD-RSH-CAM, on the same lattice. The perfect cell's atoms moved by up to 0.01 Å, which gained 0.01 eV, and the defect's structures were given the same moves beforehand. The valence-band top and the gap of 2.46 eV are DD-RSH-CAM's by our DFT code for the crystal's own cell, whose atoms were relaxed likewise, but on a k-mesh and with its symmetry kept. That widened the gap by 0.01 eV. DD-RSH-CAM's share of exact exchange falls from 100% at short range to 13% at long range, which is the inverse of the crystal's electronic permittivity, and is half way between at 0.4 Å.", "At each structure's end our DFT code searched for a lower electronic state, with the net spin free. The atoms were held in that search, so it can miss a state that is lower only once they have moved. For the states that count it found none more than 0.03 eV lower.", "With r²SCAN, VASP also relaxed the states that are stable or nearly so in a larger supercell, of 96 atoms whose images lie 13.4 Å apart, and corrected them likewise. That changed their energies by −0.12 eV at +2, −0.06 eV at +1, −0.02 eV at 0 and −0.04 eV at −1. DD-RSH-CAM wasn't run in that cell, and its energies at those charges are given the same changes. Any other charge takes the change of the nearest one that was repeated.", "As the Fermi level rises through the gap, the defect's charge goes from 0 to −1. (0/−1) lies 1.84 eV above the valence-band top and 0.62 eV below the conduction-band bottom. No positive state was found to be stable in the gap (though the crossing (+1/0) lies only 0.34 eV inside the valence band).", "Counting from the valence-band top, the study from r²SCAN's energies, in HSE06's gap of 2.3 eV, has (+1/0) at 0.32 eV; (0/−1) at 2.03 eV. That puts (+1/0) 1.98 eV and (0/−1) 0.28 eV below HSE06's conduction-band bottom.", "At a charge of 0, with two unpaired electrons and 97% of the atoms' spin on one V, it has 4 P at 2.41 Å, where Ga had 4 P at 2.38 Å. At a charge of −1, with three unpaired electrons and 88% of the atoms' spin on one V, it has 4 P at 2.47 Å, where Ga had 4 P at 2.38 Å.", "In DD-RSH-CAM some of the charge is in a band at a charge of −2, so that state is left out.", "The defect's own relaxation in DD-RSH-CAM gained 0.04 eV at +2, 0.01 eV at +1, 0.00 eV at 0 and 0.03 eV at −1.", "At a charge of −1 the defect can capture a hole from the valence-band top, which frees 1.84 eV. The atoms then move, by 1.5 amu^½ Å in mass-weighted distance, and give 0.23 eV to phonons, so the emission peaks at 1.61 eV. Of that relaxation, 0.05 eV is the correction for the cell's size, mostly for the ions' polarisation beyond it. The motion and its forces are only those within the cell. By the forces that set off that motion, the phonons' mean energy is 42 meV, and so the Huang–Rhys factor is 5.6. That makes the band 0.23 eV wide at half its height in the cold, and 0.28 eV at 300 K. The two states' parabolas cross 2.8 eV up, which is the classical barrier to capture without light. Any error in DD-RSH-CAM's gap passes into these energies. Stiff modes rule the phonons' mean energy, so the Huang–Rhys factor is a lower bound. This isn't the light of a transition within V's own d or f shells, which wasn't calculated. This hybrid's light, as it's calculated here, wasn't checked against measurement.", "Where V has a partly filled d or f shell, its levels are less sure, since its starting structures and spins come from semilocal functionals, and a hybrid too can misplace such a shell."]}, "run_times": ["HSE06 single point, with a search for lower states, in our DFT code, 2 runs (48 atoms): 78 to 106 s each on 8 vCPUs (AMD EPYC).", "HSE06 relaxation, with a search for lower states, in our DFT code, 6 runs (48 atoms): 37 to 1,957 s each on 8 vCPUs (AMD EPYC, Intel Xeon).", "HSE06 band edges of the host in our DFT code, 2 runs (8 atoms): 6 to 11 s each on 16 vCPUs (AMD EPYC, Intel Xeon).", "HSE06 relaxation of the host's own cell in our DFT code (8 atoms): 13 s on 8 vCPUs (AMD EPYC).", "DD-RSH-CAM single point, with a search for lower states, in our DFT code, 2 runs (48 atoms): 105 to 159 s each on 8 vCPUs (AMD EPYC).", "DD-RSH-CAM relaxation, with a search for lower states, in our DFT code, 6 runs (48 atoms): 64 to 700 s each on 8 vCPUs (AMD EPYC, Intel Xeon).", "DD-RSH-CAM band edges of the host in our DFT code, 2 runs (8 atoms): 10 to 30 s each on 16 vCPUs (AMD EPYC, Intel Xeon).", "DD-RSH-CAM relaxation of the host's own cell in our DFT code (8 atoms): 17 s on 8 vCPUs (AMD EPYC).", "HSE06 single point of a reference in our DFT code, 2 runs (1 to 4 atoms): 14 to 24 s each on 8 vCPUs (AMD EPYC).", "r²SCAN single point, with a search for lower states, in our DFT code, 4 runs (48 atoms): 38 to 80 s each on 8 vCPUs (AMD EPYC, Intel Xeon).", "r²SCAN single point of a reference in our DFT code, 2 runs (1 to 4 atoms): 3 to 4 s each on 8 vCPUs (AMD EPYC)."]}